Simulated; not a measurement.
{"formula": "MgH2P2O6·4H2O", "space_group": "P-1", "property": "infrared spectrum", "method": {"name": "r²SCAN+rVV10, from the harmonic vibrations at Γ and the Born charges, with the response to a field in r²SCAN", "program": "dft", "known_error": "In our tests of r²SCAN on 200 measured infrared and Raman lines of 41 crystals, half of the frequencies were within 1.6% and nine in ten within 7%, soft ones worst, but no intensity was compared with a measurement."}, "notes": ["By symmetry, the optical modes are 33Ag, seen in Raman spectra alone; and 33Au, seen in infrared spectra alone.", "Only a few kinds of bond are examined in naming a mode's motion, so it may also stretch others.", "The lines are at their harmonic, transverse frequencies. Stability away from Γ wasn't calculated. Intensities are areas, averaged over directions and for a mole of the formula as it's written. A relative one has the largest as 100, and is null where symmetry forbids the line. Only the main shares of the kinetic energy are given.", "Harmonic stretches of bonds to H lie several per cent above the real ones.", "The remaining notes are on the crystal's structure and ground state.", "The gap in r²SCAN+rVV10 is typically 20 to 30% too narrow, by our tests."], "values": {"infrared_active_lines": 33, "strongest_line_cm-1": 3186, "its_intensity_km_per_mol": 4549, "total_intensity_km_per_mol": 23395, "highest_polar_longitudinal_frequency_cm-1": 3680, "lines": [{"frequency_cm-1": 76, "symmetry": "Ag", "relative_intensity": null, "raman_active": true, "kinetic_energy": "O 84%"}, {"frequency_cm-1": 106, "symmetry": "Ag", "relative_intensity": null, "raman_active": true, "kinetic_energy": "O 94%", "motion": "shifts H₂O groups"}, {"frequency_cm-1": 106, "symmetry": "Au", "relative_intensity": 0, "raman_active": false, "kinetic_energy": "O 78%"}, {"frequency_cm-1": 137, "symmetry": "Ag", "relative_intensity": null, "raman_active": true, "kinetic_energy": "O 90%", "motion": "shifts H₂O groups"}, {"frequency_cm-1": 138, "symmetry": "Au", "relative_intensity": 0, "raman_active": false, "kinetic_energy": "O 88%", "motion": "shifts H₂O groups"}, {"frequency_cm-1": 152, "symmetry": "Ag", "relative_intensity": null, "raman_active": true, "kinetic_energy": "O 87%"}, {"frequency_cm-1": 157, "symmetry": "Au", "relative_intensity": 1, "raman_active": false, "kinetic_energy": "O 74%, Mg 15%"}, {"frequency_cm-1": 169, "symmetry": "Au", "relative_intensity": 0, "raman_active": false, "kinetic_energy": "O 87%", "motion": "turns HPO₃ groups"}, {"frequency_cm-1": 198, "symmetry": "Ag", "relative_intensity": null, "raman_active": true, "kinetic_energy": "O 85%", "motion": "shifts H₂O groups"}, {"frequency_cm-1": 199, "symmetry": "Au", "relative_intensity": 1, "raman_active": false, "kinetic_energy": "O 77%", "motion": "turns HPO₃ groups"}, {"frequency_cm-1": 210, "symmetry": "Au", "relative_intensity": 0, "raman_active": false, "kinetic_energy": "O 74%, Mg 18%"}, {"frequency_cm-1": 213, "symmetry": "Ag", "relative_intensity": null, "raman_active": true, "kinetic_energy": "O 91%", "motion": "shifts H₂O groups"}, {"frequency_cm-1": 235, "symmetry": "Au", "relative_intensity": 0, "raman_active": false, "kinetic_energy": "O 81%", "motion": "turns HPO₃ groups"}, {"frequency_cm-1": 238, "symmetry": "Ag", "relative_intensity": null, "raman_active": true, "kinetic_energy": "O 86%"}, {"frequency_cm-1": 250, "symmetry": "Au", "relative_intensity": 2, "raman_active": false, "kinetic_energy": "O 77%", "motion": "shifts H₂O groups"}, {"frequency_cm-1": 278, "symmetry": "Au", "relative_intensity": 2, "raman_active": false, "kinetic_energy": "O 78%", "motion": "shifts H₂O groups"}, {"frequency_cm-1": 283, "symmetry": "Ag", "relative_intensity": null, "raman_active": true, "kinetic_energy": "O 88%"}, {"frequency_cm-1": 285, "symmetry": "Ag", "relative_intensity": null, "raman_active": true, "kinetic_energy": "O 83%", "motion": "shifts HPO₃ groups"}, {"frequency_cm-1": 308, "symmetry": "Ag", "relative_intensity": null, "raman_active": true, "kinetic_energy": "O 89%"}, {"frequency_cm-1": 325, "symmetry": "Au", "relative_intensity": 7, "raman_active": false, "kinetic_energy": "Mg 68%, O 28%", "motion": "stretches Mg–O"}, {"frequency_cm-1": 335, "symmetry": "Ag", "relative_intensity": null, "raman_active": true, "kinetic_energy": "O 86%", "motion": "shifts H₂O groups"}, {"frequency_cm-1": 390, "symmetry": "Ag", "relative_intensity": null, "raman_active": true, "kinetic_energy": "O 83%", "motion": "shifts H₂O groups"}, {"frequency_cm-1": 426, "symmetry": "Au", "relative_intensity": 7, "raman_active": false, "kinetic_energy": "O 66%", "motion": "bends HPO₃ groups"}, {"frequency_cm-1": 431, "symmetry": "Au", "relative_intensity": 2, "raman_active": false, "kinetic_energy": "Mg 44%, O 41%", "motion": "stretches Mg–O"}, {"frequency_cm-1": 460, "symmetry": "Au", "relative_intensity": 7, "raman_active": false, "kinetic_energy": "O 62%, P 19%", "motion": "bends HPO₃ groups"}, {"frequency_cm-1": 468, "symmetry": "Ag", "relative_intensity": null, "raman_active": true, "kinetic_energy": "O 60%, H 23%, P 18%", "motion": "bends HPO₃ groups"}, {"frequency_cm-1": 475, "symmetry": "Au", "relative_intensity": 10, "raman_active": false, "kinetic_energy": "O 41%, P 30%, H 18%", "motion": "bends HPO₃ groups"}, {"frequency_cm-1": 483, "symmetry": "Ag", "relative_intensity": null, "raman_active": true, "kinetic_energy": "O 63%, P 22%", "motion": "bends HPO₃ groups"}, {"frequency_cm-1": 491, "symmetry": "Au", "relative_intensity": 4, "raman_active": false, "kinetic_energy": "O 52%, Mg 29%", "motion": "stretches Mg–O"}, {"frequency_cm-1": 531, "symmetry": "Au", "relative_intensity": 16, "raman_active": false, "kinetic_energy": "H 80%", "motion": "turns H₂O groups"}, {"frequency_cm-1": 541, "symmetry": "Ag", "relative_intensity": null, "raman_active": true, "kinetic_energy": "H 78%, O 17%", "motion": "turns H₂O groups"}, {"frequency_cm-1": 567, "symmetry": "Au", "relative_intensity": 16, "raman_active": false, "kinetic_energy": "H 84%", "motion": "turns H₂O groups"}, {"frequency_cm-1": 603, "symmetry": "Ag", "relative_intensity": null, "raman_active": true, "kinetic_energy": "H 81%", "motion": "turns H₂O groups"}, {"frequency_cm-1": 616, "symmetry": "Au", "relative_intensity": 4, "raman_active": false, "kinetic_energy": "H 90%", "motion": "turns H₂O groups"}, {"frequency_cm-1": 635, "symmetry": "Ag", "relative_intensity": null, "raman_active": true, "kinetic_energy": "H 61%, P 21%, O 18%", "motion": "turns H₂O groups"}, {"frequency_cm-1": 655, "symmetry": "Ag", "relative_intensity": null, "raman_active": true, "kinetic_energy": "H 59%, P 22%, O 19%"}, {"frequency_cm-1": 686, "symmetry": "Au", "relative_intensity": 3, "raman_active": false, "kinetic_energy": "H 91%", "motion": "turns H₂O groups"}, {"frequency_cm-1": 693, "symmetry": "Ag", "relative_intensity": null, "raman_active": true, "kinetic_energy": "H 86%", "motion": "turns H₂O groups"}, {"frequency_cm-1": 694, "symmetry": "Au", "relative_intensity": 1, "raman_active": false, "kinetic_energy": "H 89%", "motion": "turns H₂O groups"}, {"frequency_cm-1": 716, "symmetry": "Au", "relative_intensity": 10, "raman_active": false, "kinetic_energy": "H 91%"}, {"frequency_cm-1": 733, "symmetry": "Ag", "relative_intensity": null, "raman_active": true, "kinetic_energy": "H 90%", "motion": "turns H₂O groups"}, {"frequency_cm-1": 777, "symmetry": "Ag", "relative_intensity": null, "raman_active": true, "kinetic_energy": "H 93%", "motion": "turns H₂O groups"}, {"frequency_cm-1": 788, "symmetry": "Ag", "relative_intensity": null, "raman_active": true, "kinetic_energy": "H 87%", "motion": "turns H₂O groups"}, {"frequency_cm-1": 791, "symmetry": "Au", "relative_intensity": 7, "raman_active": false, "kinetic_energy": "H 91%", "motion": "turns H₂O groups"}, {"frequency_cm-1": 890, "symmetry": "Au", "relative_intensity": 10, "raman_active": false, "kinetic_energy": "O 75%, P 20%", "motion": "stretches P–O"}, {"frequency_cm-1": 919, "symmetry": "Ag", "relative_intensity": null, "raman_active": true, "kinetic_energy": "O 58%, P 37%", "motion": "stretches P–O"}, {"frequency_cm-1": 998, "symmetry": "Au", "relative_intensity": 36, "raman_active": false, "kinetic_energy": "O 55%, H 27%, P 18%", "motion": "stretches P–O"}, {"frequency_cm-1": 1034, "symmetry": "Ag", "relative_intensity": null, "raman_active": true, "kinetic_energy": "O 46%, H 38%, P 16%", "motion": "stretches P–O"}, {"frequency_cm-1": 1118, "symmetry": "Au", "relative_intensity": 5, "raman_active": false, "kinetic_energy": "H 56%, O 28%, P 16%", "motion": "bends HPO₃ groups"}, {"frequency_cm-1": 1138, "symmetry": "Ag", "relative_intensity": null, "raman_active": true, "kinetic_energy": "H 46%, O 37%, P 17%"}, {"frequency_cm-1": 1192, "symmetry": "Ag", "relative_intensity": null, "raman_active": true, "kinetic_energy": "O 50%, P 39%", "motion": "stretches P–O antisymmetrically"}, {"frequency_cm-1": 1214, "symmetry": "Au", "relative_intensity": 29, "raman_active": false, "kinetic_energy": "O 48%, P 38%", "motion": "stretches P–O antisymmetrically"}, {"frequency_cm-1": 1612, "symmetry": "Au", "relative_intensity": 3, "raman_active": false, "kinetic_energy": "H 94%", "motion": "bends H₂O groups"}, {"frequency_cm-1": 1637, "symmetry": "Ag", "relative_intensity": null, "raman_active": true, "kinetic_energy": "H 93%", "motion": "bends H₂O groups"}, {"frequency_cm-1": 1655, "symmetry": "Au", "relative_intensity": 4, "raman_active": false, "kinetic_energy": "H 93%", "motion": "bends H₂O groups"}, {"frequency_cm-1": 1668, "symmetry": "Ag", "relative_intensity": null, "raman_active": true, "kinetic_energy": "H 93%", "motion": "bends H₂O groups"}, {"frequency_cm-1": 3186, "symmetry": "Au", "relative_intensity": 100, "raman_active": false, "kinetic_energy": "H 94%", "motion": "stretches O–H"}, {"frequency_cm-1": 3190, "symmetry": "Ag", "relative_intensity": null, "raman_active": true, "kinetic_energy": "H 94%", "motion": "stretches O–H"}, {"frequency_cm-1": 3442, "symmetry": "Ag", "relative_intensity": null, "raman_active": true, "kinetic_energy": "H 95%", "motion": "stretches O–H"}, {"frequency_cm-1": 3452, "symmetry": "Au", "relative_intensity": 66, "raman_active": false, "kinetic_energy": "H 94%", "motion": "stretches O–H"}, {"frequency_cm-1": 3459, "symmetry": "Au", "relative_intensity": 32, "raman_active": false, "kinetic_energy": "H 95%", "motion": "stretches O–H"}, {"frequency_cm-1": 3461, "symmetry": "Ag", "relative_intensity": null, "raman_active": true, "kinetic_energy": "H 94%", "motion": "stretches O–H"}, {"frequency_cm-1": 3523, "symmetry": "Au", "relative_intensity": 65, "raman_active": false, "kinetic_energy": "H 93%", "motion": "stretches O–H"}, {"frequency_cm-1": 3527, "symmetry": "Ag", "relative_intensity": null, "raman_active": true, "kinetic_energy": "H 94%", "motion": "stretches O–H"}, {"frequency_cm-1": 3626, "symmetry": "Ag", "relative_intensity": null, "raman_active": true, "kinetic_energy": "H 94%", "motion": "stretches O–H"}, {"frequency_cm-1": 3633, "symmetry": "Au", "relative_intensity": 60, "raman_active": false, "kinetic_energy": "H 93%", "motion": "stretches O–H"}]}, "structure": {"cell": {"a": 5.077, "b": 6.478, "c": 7.066, "alpha": 112.04, "beta": 98.59, "gamma": 98.15}, "sites": [["Mg", "1a", 0, 0, 0], ["H", "2i", 0.2303, 0.3314, 0.8964], ["H", "2i", 0.2431, 0.4455, 0.1408], ["H", "2i", 0.3136, 0.8692, 0.261], ["H", "2i", 0.372, 0.2892, 0.5696], ["H", "2i", 0.5178, 0.0316, 0.2027], ["P", "2i", 0.0612, 0.6728, 0.5095], ["O", "2i", 0.1381, 0.8358, 0.7358], ["O", "2i", 0.1983, 0.2881, 0.6182], ["O", "2i", 0.2272, 0.3018, 0.021], ["O", "2i", 0.2799, 0.6751, 0.3857], ["O", "2i", 0.3249, 0.9709, 0.1886]], "relaxed_in": "r²SCAN+rVV10", "starting_structure": "a measured one from the Crystallography Open Database"}, "ground_state": {"method": "r²SCAN+rVV10", "program": "dft", "energy_above_hull_meV_per_atom": 37, "magnetic_order": "none"}, "notes_on_the_results": {"notes": ["The Born charges, as means over directions and each element's atoms, are 2.15 for Mg, 0.63 for H, 2.64 for P and −1.38 for O. A line's dipole needn't follow from the mean Born charges, since their principal values run from 0.26 to 1.62 for H and from −2.61 to −0.80 for O."]}, "run_times": {"this_property": ["r²SCAN+rVV10 finite-difference Γ-point phonons with their ground state (23 atoms, 45 k-points): 4.7 min on 16 vCPUs (Intel Xeon).", "r²SCAN DFPT permittivity and Born charges with their ground state (23 atoms, 45 k-points, further k-points of its own for the field's response): 13 s on 16 vCPUs (AMD EPYC).", "Together these used 79 vCPU-minutes."]}}